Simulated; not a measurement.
{"formula": "SrS", "space_group": "Fm-3m", "property": "relaxed structure and ground state", "method": {"name": "BEEF-vdW", "program": "VASP 6.6.1", "in_general": "The crystal is relaxed with density functional theory in VASP, a plane-wave PAW code, using BEEF-vdW, a nonlocal van der Waals functional that was trained on molecules, solids and surfaces, with spin. DFT starts from a learned potential's guess (PET-MAD or PET-OMat) where that lies near the starting structure, and from the starting structure too where the guess goes far. A few collinear magnetic orders are tried wherever a moment survives, and the relaxation keeps the starting symmetry unless such an order lowers it. All this is at 0 K, for perfectly ordered crystals, without zero-point energy, spin–orbit coupling or a Hubbard U. VASP gives the energies, forces and stresses, and our own optimiser moves the atoms and the cell, with the stress corrected for the finite cutoff."}, "values": {"volume_Å3_per_atom": 28.22, "density_g_per_cm3": 3.52, "formation_energy_eV_per_atom": -2.263, "band_gap_eV": 2.75, "least_direct_gap_eV": 3.2, "magnetic_order": "none"}, "structure": {"cell": {"a": 6.089}, "sites": [["Sr", "4a", 0, 0, 0], ["S", "4b", 0.5, 0.5, 0.5]], "relaxed_in": "BEEF-vdW", "starting_structure": "a measured one from the Crystallography Open Database", "before_relaxation": {"space_group": "Fm-3m", "cell": {"a": 6.019}, "sites": [["Sr", "4a", 0, 0, 0], ["S", "4b", 0.5, 0.5, 0.5]]}}, "measured": ["Measured at an unlisted temperature: a = 6.019 Å (Rutt et al., Chemical Communications, 2006; COD 7101265). The relaxed volume is 3.5% larger."], "notes_on_the_results": {"notes": ["Relaxed SrS: space group Fm-3m, 2 atoms in the primitive cell, 28.22 Å³ per atom, 3.52 g/cm³", "Neighbours: Sr has 6 S at 3.04 Å [SrS₆ octahedron]. S has 6 Sr at 3.04 Å.", "Formation energy: −2.263 eV per atom, from fcc Sr (space group Fm-3m) and orthorhombic S₈ (space group Fddd).", "Magnetism: no moments survive from a start with parallel spins.", "Band gap (BEEF-vdW): 2.75 eV, indirect, from Γ to X. The least direct gap is 3.20 eV, at X."]}, "run_times": {"this_calculation": ["VASP, BEEF-vdW single point, 2 runs (2 atoms): 11 s (7×7×7 k-mesh) and 18 s (5×5×5 k-mesh, spin-polarised, light settings) on 16 vCPUs.", "The learned potential PET-OMat, finite-difference Hessian to precondition DFT's relaxation (2 atoms): 9 s on 4 vCPUs (AMD EPYC).", "VASP, BEEF-vdW relaxation (2 atoms, 5×5×5 k-mesh, 3 steps): 39 s on 16 vCPUs (Intel Xeon).", "VASP, BEEF-vdW single point with band energies (2 atoms, 6×6×6 k-mesh, bands at 52 k-points): 17 s on 16 vCPUs (Intel Xeon).", "Together these used 23 vCPU-minutes."]}}